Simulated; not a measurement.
{"formula": "SrMo4O12", "space_group": "Im-3m", "property": "Bader charges", "method": {"name": "r²SCAN+U (U = 2.7 eV on Mo), with Bader's analysis of the density", "program": "our DFT code", "known_error": "In our tests on over 100 crystals, our DFT code's and VASP's mean charges of an element differed by 0.01 e in the median, and by about 0.3 e at most, in perchlorates, where our DFT code's match a calculation with all the electrons."}, "notes": ["A Bader charge is not an oxidation state: in a salt it's usually smaller, and in an alloy it also counts how the atoms share the space.", "Our own script averages the atoms' charges, and gives any maximum of the density on a bond between two like atoms of a non-metal or metalloid to those atoms.", "Electrons between the atoms, as in an electride, count as an atom's unless the density has a maximum there.", "The remaining notes are on the crystal's structure and ground state.", "r²SCAN+U can choose the wrong magnetic order, or give one to a crystal that really has none."], "caution": "The crystal's structure or ground state is in some doubt; see the notes after the results.", "values": {"mean_charges_e": {"Sr": 1.64, "Mo": 2.84, "O": -1.08}, "mean_basin_volumes_Å3": {"Sr": 14.5, "Mo": 8.8, "O": 14.1}}, "structure": {"cell": {"a": 7.673}, "sites": [["Sr", "2a", 0, 0, 0], ["Mo", "8c", 0.25, 0.25, 0.25], ["O", "24h", 0, 0.2464, 0.2464]], "relaxed_in": "r²SCAN+U (U = 2.7 eV on Mo)", "starting_structure": "a calculated one from the Alexandria database"}, "ground_state": {"method": "r²SCAN+U", "program": "our DFT code", "energy_above_hull_meV_per_atom": 91, "magnetic_order": "ferromagnetic", "kind_of_order_is_decided_in_this_method": false}, "notes_on_the_results": {"notes": ["The basins leave out 3% of the cell, where the density is under 0.001 electrons per bohr³.", "The remaining notes are on the crystal's structure and ground state.", "The crystal comes out as a metal with its U, which suits insulators: a U favours moments, and an order of charges or orbitals that would open a gap can be missed."]}, "run_times": {"this_property": ["Our DFT code, r²SCAN+U single point with Bader charges (17 atoms, 10×10×10 k-mesh, spin-polarised): 38 s on 16 vCPUs (Intel Xeon)."]}}